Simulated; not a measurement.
{"formula": "C19H14NP", "space_group": "P-1", "property": "orbital make-up of the electronic states", "method": {"name": "r²SCAN+rVV10, with Löwdin's projections of the states", "program": "our DFT code", "known_error": "In our tests on 61 crystals, our DFT code and VASP agreed within 0.05 eV on a centre and 1 point on a share nine times in ten, but another choice of orbitals often changes a share by 10 to 60% of itself, and typically moves a centre by 0.1 eV, or by 0.3 for an early metal's d and 0.7 for a metal's p."}, "notes": ["Our DFT code projects the states on free atoms' orbitals, made orthogonal by Löwdin's method, and our own script averages over energy, so counts and shares are approximate.", "A shell's centre is the mean energy of the middle 80% of its filled states, over all its element's atoms, and its marks are the means around their 10% and 90% points. Its count includes its share of the bonds, so a formally empty shell has one too.", "What a shell has below the lowest energy that is counted, as in the 2s bands of N, O and F, is left out, so its count can be short.", "Energies are from the valence-band top, and states are counted down to −12 eV. A shell may have gaps between its marks, so its centre is a mean and needn't be a level. Weight in a distant band can pull a mark far out, and the centre too.", "The shares of the highest filled and the lowest empty state are means over any states that are degenerate with them. Those within 0.3 eV can differ, since a flatter band nearby can outweigh that state.", "The rest of the states lies in shells that aren't named, such as most elements' outer s, or in no orbital, as between the atoms.", "The remaining notes are on the crystal's structure and ground state.", "In a crystal of molecules, the gap in r²SCAN+rVV10 was typically 35 to 45% narrower than by G₀W₀ in our tests."], "structure": {"cell": {"a": 8.294, "b": 9.896, "c": 10.26, "alpha": 107.15, "beta": 103.63, "gamma": 108.66}, "sites": [["C", "2i", 0.0109, 0.207, -0.0023], ["C", "2i", 0.0374, 0.5801, 0.383], ["C", "2i", 0.0411, 0.7174, 0.4727], ["C", "2i", 0.0722, 0.3378, 0.9671], ["C", "2i", 0.1045, 0.2083, 0.1304], ["C", "2i", 0.1161, 0.1251, 0.445], ["C", "2i", 0.122, 0.2655, 0.5405], ["C", "2i", 0.1275, 0.5381, 0.7215], ["C", "2i", 0.2259, 0.4708, 0.069], ["C", "2i", 0.2574, 0.341, 0.2326], ["C", "2i", 0.2908, 0.3843, 0.646], ["C", "2i", 0.2899, 0.5203, 0.7361], ["C", "2i", 0.3199, 0.4738, 0.2029], ["C", "2i", 0.3451, 0.0628, 0.8588], ["C", "2i", 0.3635, 0.1807, 0.8085], ["C", "2i", 0.4304, 0.9644, 0.8224], ["C", "2i", 0.4444, 0.8963, 0.3129], ["C", "2i", 0.464, 0.0149, 0.2631], ["C", "2i", 0.4688, 0.2019, 0.7219], ["H", "2i", 0.0002, 0.336, 0.8632], ["H", "2i", 0.0572, 0.1074, 0.1562], ["H", "2i", 0.11, 0.895, 0.082], ["H", "2i", 0.1288, 0.6446, 0.7924], ["H", "2i", 0.163, 0.565, 0.3958], ["H", "2i", 0.1684, 0.8114, 0.5538], ["H", "2i", 0.2714, 0.573, 0.0447], ["H", "2i", 0.2635, 0.0478, 0.9263], ["H", "2i", 0.2941, 0.2549, 0.8359], ["H", "2i", 0.3279, 0.3426, 0.3373], ["H", "2i", 0.362, 0.8815, 0.3799], ["H", "2i", 0.4174, 0.6125, 0.8192], ["H", "2i", 0.3981, 0.0914, 0.2931], ["H", "2i", 0.4147, 0.872, 0.861], ["P", "2i", 0.4958, 0.351, 0.6477], ["N", "2i", 0.1106, 0.0114, 0.3654]], "relaxed_in": "r²SCAN+rVV10", "starting_structure": "a measured one from the Crystallography Open Database"}, "values": {"filled_shells": {"C 2p": {"electrons_per_atom": 2.9, "centre_eV": -4.74, "lower_mark_eV": -9.7, "upper_mark_eV": -1.2}, "H 1s": {"electrons_per_atom": 0.7, "centre_eV": -5.82, "lower_mark_eV": -9.9, "upper_mark_eV": -3.0}, "P 3p": {"electrons_per_atom": 2.8, "centre_eV": -2.75, "lower_mark_eV": -7.6, "upper_mark_eV": -0.1}, "N 2p": {"electrons_per_atom": 3.5, "centre_eV": -3.45, "lower_mark_eV": -4.6, "upper_mark_eV": -1.9}}, "shares_within_0.3_eV_of_the_valence_band_top_percent": {"C 2p": 47, "P 3p": 40, "H 1s": 1, "N 2p": 1, "the rest": 11}, "shares_within_0.3_eV_of_the_conduction_band_bottom_percent": {"C 2p": 78, "N 2p": 14, "P 3p": 1, "H 1s": 1, "the rest": 6}, "shares_of_the_highest_filled_state_percent": {"C 2p": 46, "P 3p": 40, "H 1s": 1, "N 2p": 1, "the rest": 11}, "shares_of_the_lowest_empty_state_percent": {"C 2p": 79, "N 2p": 14, "P 3p": 1, "H 1s": 1, "the rest": 6}}, "ground_state": {"method": "r²SCAN+rVV10", "program": "our DFT code", "energy_above_hull_meV_per_atom": 214, "magnetic_order": "none"}, "notes_on_the_results": {"notes": ["The remaining notes are on the crystal's structure and ground state.", "Its volume ends 5% smaller than in the measured structure from which it began. The calculation leaves out thermal and zero-point expansion."]}, "run_times": {"this_property": ["Our DFT code, r²SCAN+rVV10 single point with density of states (70 atoms, 36 k-points, 336-point k-mesh for the density of states): 2.7 min on 16 vCPUs (AMD EPYC)."]}}